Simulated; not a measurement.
{"formula": "BaTeS3", "space_group": "Pnma", "property": "core-level binding energy in X-ray photoemission", "of": {"line": "S 2p3/2"}, "method": {"name": "HSE06 without the valence electrons' spin–orbit coupling, with a core electron taken out of one atom in a supercell of 40 atoms, and the valence electrons relaxed (ΔSCF)", "program": "dft", "known_error": "In our tests without moments, this calculation in HSE06 missed 25 measured lines of B to Ti by 0.45 eV on average, mostly on the low side."}, "notes": ["The hole leaves the supercell charged. The DFT code adds 0.33 eV for its periodic images, with the electrons' permittivity of 5.8 to 6.2 that it gives in r²SCAN.", "Counted from the valence band's top, an energy tells as much of that top as of the atom's charge, and a spectrum that is counted from the Fermi level would lie higher.", "The sites of S are numbered as the structure lists them, and a value without a site is the mean over its atoms.", "The energies are the calculation's own, with no measured line to set their scale. In the supercell, the DFT code's search for a lower state of the electrons was off. Satellites, vibrations and surfaces are left out.", "The remaining notes are on the crystal's structure and ground state.", "The gap in r²SCAN+rVV10 is typically 20 to 30% too narrow, by our tests."], "structure": {"cell": {"a": 7.435, "b": 6.912, "c": 10.981}, "sites": [["Ba", "4c", 0.245, 0.25, 0.0869], ["Te", "4c", 0.4767, 0.25, 0.7552], ["S", "4c", 0.1309, 0.25, 0.5556], ["S", "8d", 0.1232, 0.514, 0.8416]], "relaxed_in": "r²SCAN+rVV10", "starting_structure": "a calculated one from the Materials Project"}, "values": {"binding_energy_from_the_valence_band_top_eV": 160.02, "binding_energy_from_the_valence_band_top_by_site_eV": {"S1": 159.97, "S2": 160.05}, "counted_from": "the valence band's top"}, "ground_state": {"method": "r²SCAN+rVV10", "program": "dft", "energy_above_hull_meV_per_atom": 0, "magnetic_order": "none"}, "notes_on_the_results": {"notes": ["The same calculation in plain r²SCAN gives a mean of 162.36 eV. Part of that difference is the core's own, and alike in all of the element's crystals."]}, "run_times": {"this_property": ["HSE06 single point (20 atoms, 8 k-points): 17 s on 16 vCPUs (AMD EPYC).", "r²SCAN DFPT permittivity and Born charges with their ground state (20 atoms, 36 k-points, further k-points of its own for the field's response): 54 s on 16 vCPUs (AMD EPYC).", "pydefect, image-charge correction: 2 s on 4 vCPUs (AMD EPYC).", "HSE06 ΔSCF core-level binding energy from a ground state and a spin-polarised core-hole run, 2 runs (40 atoms, 4 k-points): 8.8 to 14 min each on 32 vCPUs (AMD EPYC).", "r²SCAN+rVV10 single point (20 atoms, 8 k-points): 11 s on 4 vCPUs (AMD EPYC).", "r²SCAN single point (20 atoms, 8 k-points): 9 s on 4 vCPUs (AMD EPYC).", "r²SCAN ΔSCF core-level binding energy from a ground state and a spin-polarised core-hole run, 2 runs (40 atoms, 4 k-points): 42 to 45 s each on 16 vCPUs (AMD EPYC).", "Together these used 13 vCPU-hours."]}}